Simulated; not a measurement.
{"formula": "Ca3Ag2Ga2", "space_group": "Pbcm", "property": "Bader charges", "method": {"name": "r²SCAN, with Bader's analysis of the density", "program": "our DFT code", "known_error": "In our tests on over 100 crystals, our DFT code's and VASP's mean charges of an element differed by 0.01 e in the median, and by about 0.3 e at most, in perchlorates, where our DFT code's match a calculation with all the electrons."}, "notes": ["Sites are numbered by element in the order of the structure's list, and are given only where an element's atoms differ by 0.05 e or more.", "A Bader charge is not an oxidation state: in a salt it's usually smaller, and in an alloy it also counts how the atoms share the space.", "Our own script averages the atoms' charges, and gives any maximum of the density on a bond between two like atoms of a non-metal or metalloid to those atoms.", "Electrons between the atoms, as in an electride, count as an atom's unless the density has a maximum there."], "values": {"mean_charges_e": {"Ca": 1.35, "Ag": -0.99, "Ga": -1.03}, "charges_of_unlike_sites_e": {"Ga1": -0.74, "Ga2": -1.32}, "mean_basin_volumes_Å3": {"Ca": 15.7, "Ag": 29.1, "Ga": 31.9}}, "structure": {"cell": {"a": 5.812, "b": 8.306, "c": 14.007}, "sites": [["Ca", "4d", 0.1517, 0.2524, 0.25], ["Ca", "8e", 0.3675, 0.6109, 0.1041], ["Ag", "8e", 0.1207, 0.5378, 0.5903], ["Ga", "4c", 0.1611, 0.25, 0], ["Ga", "4d", 0.3469, 0.9029, 0.25]], "relaxed_in": "r²SCAN", "starting_structure": "a calculated one from the Alexandria database"}, "ground_state": {"method": "r²SCAN", "program": "our DFT code", "energy_above_hull_meV_per_atom": 23, "magnetic_order": "none"}, "run_times": {"this_property": ["Our DFT code, r²SCAN single point with Bader charges (28 atoms, 140 k-points): 50 s on 16 vCPUs (Intel Xeon)."]}}